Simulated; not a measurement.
{"formula": "Ba2CrZrO6", "space_group": "I4/mmm", "property": "altermagnetism and spin splitting", "method": {"name": "r²SCAN+U (U = 1 eV on Cr)", "program": "dft", "known_error": "Its classing of a given order agreed with a second analysis for all 137 antiferromagnets in our tests, so it is as sure as the calculated order and structure."}, "notes": ["These values belong to the calculated collinear order, which may well not be the real one, and another order would have others.", "The remaining notes are on the crystal's structure and ground state.", "r²SCAN+U can choose the wrong magnetic order, or give one to a crystal that really has none.", "With a U, an order of the d orbitals can distort a crystal far more than it really does."], "caution": "The crystal's structure or ground state is in some doubt; see the notes after the results.", "values": {"is_altermagnet": false, "largest_spin_moment_within_a_sphere_μB": 1.7}, "structure": {"cell": {"a": 5.701, "c": 8.201}, "sites": [["Ba", "4d", 0, 0.5, 0.25], ["Cr", "2a", 0, 0, 0], ["Zr", "2b", 0, 0, 0.5], ["O", "4e", 0, 0, 0.2454], ["O", "8h", 0.2379, 0.2379, 0]], "relaxed_in": "r²SCAN+U (U = 1 eV on Cr)", "starting_structure": "a calculated one from the Alexandria database"}, "ground_state": {"method": "r²SCAN+U", "program": "dft", "energy_above_hull_meV_per_atom": 46, "magnetic_order": "antiferromagnetic"}, "notes_on_the_results": {"notes": ["In the calculated order, spins are parallel out to 5.70 Å, and opposed in all of the Cr–Cr pairs at 5.75 Å and in none at 8.06 Å. The real crystal's pattern can be another.", "It isn't an altermagnet, since a translation takes one spin's atoms to the other's, which makes the two spins' bands the same at every k-point. None of the orders that were searched is one.", "The remaining notes are on the crystal's structure and ground state.", "The crystal's structure is within 0.1 Å of space group Fm-3m.", "The crystal's relaxation began in space group Fm-3m with 10 atoms in the primitive cell, and didn't keep that symmetry.", "The pattern of the opposed spins is in doubt, since the order that was lowest in rougher runs seems to lack a change of structure by which the ground state gained.", "Against the structure on which the magnetic orders were first compared, the lowest one's relaxation strains the crystal by up to 1.2% and shifts atoms by up to 0.04 Å.", "In our tests on oxides of tetravalent or pentavalent Cr, so narrow a gap in r²SCAN with a U was typically a quarter of HSE06's. So it may be several times too narrow, though the only one that we could set against measurement was too wide."]}}